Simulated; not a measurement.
{"formula": "K2Cu5Te5", "space_group": "Cmcm", "property": "band gap", "method": {"name": "HSE06, without phonons or spin–orbit coupling, but for the values that name the coupling", "program": "dft", "known_error": "In our tests HSE06 closed several narrow gaps, of up to 0.3 eV, and an optical one of 0.75 eV. A zero can also be false where the real crystal has a lower symmetry."}, "notes": ["The calculation keeps the crystal's symmetry, so it could miss a gap that needs orbitals or charges to order, or atoms to pair."], "values": {"band_gap_eV": 0.0, "band_gap_with_spin_orbit_eV": 0.0}, "structure": {"cell": {"a": 4.074, "b": 15.88, "c": 18.612}, "sites": [["K", "8f", 0, 0.0157, 0.1179], ["Cu", "4c", 0, 0.8223, 0.25], ["Cu", "8f", 0, 0.2253, 0.5439], ["Cu", "8f", 0, 0.2975, 0.1476], ["Te", "4c", 0, 0.4183, 0.25], ["Te", "8f", 0, 0.3069, 0.6666], ["Te", "8f", 0, 0.3715, 0.0218]], "relaxed_in": "r²SCAN+rVV10", "starting_structure": "a calculated one from the Materials Project"}, "ground_state": {"method": "r²SCAN+rVV10", "program": "dft", "energy_above_hull_meV_per_atom": 0, "band_gap_eV": 0.0, "band_gap_with_spin_orbit_eV": 0.0, "magnetic_order": "none"}, "notes_on_the_results": {"notes": ["When HSE06 is made self-consistent with spin–orbit coupling, there is still no gap."]}, "run_times": {"this_property": ["HSE06 single point with band energies (24 atoms, 20 k-points, bands at 8 k-points): 6.2 min on 32 vCPUs (AMD EPYC).", "HSE06 single point (24 atoms, 20 k-points): 2.7 min on 32 vCPUs (AMD EPYC).", "r²SCAN+SOC single point with band energies (24 atoms, 54 k-points, with a search for the band edges over many further k-points): 1.8 min on 16 vCPUs (Intel Xeon).", "HSE06+SOC single point with band energies (24 atoms, 20 k-points, bands at 3 k-points): 14 min on 16 vCPUs (Intel Xeon).", "r²SCAN single point (24 atoms, 24 k-points): 32 s on 4 vCPUs (Intel Xeon).", "r²SCAN single point (24 atoms, 160 k-points): 53 s on 16 vCPUs (Intel Xeon).", "r²SCAN single point with band energies (24 atoms, 96 k-points, bands at 112 k-points): 45 s on 16 vCPUs (AMD EPYC).", "Together these used 9.4 vCPU-hours."]}}